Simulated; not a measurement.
{"formula": "Cr", "space_group": "Im-3m", "property": "electron–phonon coupling and superconductivity", "method": {"name": "An attempt at harmonic phonons and their coupling to the electrons by linear response in r²SCAN, without spin–orbit coupling, and then at the isotropic Eliashberg equations, with an assumed μ* of 0.13, the conventional value (arXiv:cond-mat/9604124), which we take at the phonons' root mean square energy", "program": "dft", "known_error": "In our tests on 39 superconductors it gave 0.3 to 5.5 times the measured transition temperature, and typically 1.3 times, on 20 its λ was typically 1.5 times the value inferred from experiment, and a few metals that hardly superconduct, or don't, got transitions of up to 12 K."}, "notes": ["The remaining notes are on the crystal's structure and ground state.", "r²SCAN can give a metal moments that are too large, or that the real one lacks, and can choose the wrong order.", "r²SCAN's large moments on Cr made several metals' volumes over 5% too large in our tests."], "caution": "Some of these results are doubtful; see the notes after them.", "values": {"electron_phonon_coupling_lambda": null, "superconducting_temperature_K": null}, "structure": {"cell": {"a": 2.961}, "sites": [["Cr", "2a", 0, 0, 0]], "relaxed_in": "r²SCAN", "starting_structure": "a measured one from the Crystallography Open Database"}, "measured": ["The measured resistivity is 12.5 μΩ cm, at 293 K (quoted by Wikipedia).", "The measured Sommerfeld coefficient is about 1.3 mJ/K² per mole of formula units, from 1.8 to 10 K, from the specific heat (Galkin et al., Physica B: Condensed Matter, 2003).", "A measured resistivity includes scattering by defects, and in a magnet by spins.", "A measured coefficient includes the enhancement of the electrons' mass by phonons and by spin fluctuations."], "ground_state": {"method": "r²SCAN", "program": "dft", "energy_above_hull_meV_per_atom": 0, "magnetic_order": "antiferromagnetic"}, "notes_on_the_results": {"notes": ["No value is given. The ground state has moments, which a run in PBEsol didn't keep, and this calculation is of the crystal without them.", "The run for the linear response has 5.7 times as many states at the Fermi level as the ground state's, so its coupling could be that of another state. Relaxed again, its volume is 12.8% smaller. The run's numbers follow all the same. They may be far off.", "The DFT code relaxed the crystal again in r²SCAN, where its volume is 12.8% smaller. Linear response gave its harmonic phonons and their coupling to the electrons, on a mesh that stands for a supercell 15 Å wide. The electrons' smearing of 0.4 eV, with which the phonons were calculated, can hide a weak charge-density wave.", "Coupling: λ = 0.37, with 0.59 states per eV per atom at r²SCAN's Fermi level. The phonons that couple have a logarithmic mean of 30.5 meV and a root mean square of 32.2 meV, so λ⟨ω²⟩ = 379 meV². That product goes inversely as the mass of the atoms that move, so it compares the strength of scattering only between crystals of like masses. The highest phonon is 46.2 meV.", "Phonons under 30.4 meV give half of λ. By wavevector, the 23% of the zone that couples most strongly gives half.", "Transition: the isotropic Eliashberg equations give 0.27 K with an assumed repulsion of μ* = 0.13 at the phonons' root mean square energy, 0.79 K with 0.10 and none down to 0.1 K with 0.16. McMillan's formula gives 0.30 K, and Allen and Dynes's 0.30 K.", "The anisotropic equations, which let the gap vary over the Fermi surface as it can in a clean crystal, and follow the density of states away from the Fermi level, give 0.34 K. At a quarter of that temperature, the middle 90% of the states at the Fermi level have gaps of 0.028 to 0.062 meV, a spread of 69% of their mean. With a transition under 1 K, that spread is unsure, and isn't among the values.", "The coupling makes the electrons 1 + λ = 1.37 times as heavy, and with that their heat capacity over the temperature is γ = 1.89 mJ/(mol K²) per formula unit. The bands alone give a plasma energy of E = 7.1 eV and a Fermi speed of v = 0.61 × 10⁶ m/s, in the mean over directions. Without defects, the London penetration depth is then ħc√(1 + λ)/E = 32 nm. Mitrović's fit gives a superconducting gap of Δ = 0.0408 meV for the isotropic transition, and so a coherence length of ħv/(πΔ(1 + λ)) = 2300 nm.", "With an eighth of the points on the mesh for the Fermi surface, λ comes out 2% lower, and the transition within 0.1 K. The full mesh's density of states is within 3% of the converged one. The phonons' own mesh wasn't refined.", "The remaining notes are on the crystal's structure and ground state.", "Its volume ends 8% larger than in the measured structure from which it began, which is beyond the usual error.", "Learned potentials relaxed some other structures of this formula and put them higher, and DFT didn't calculate them, so one may still be lower."]}, "run_times": {"this_property": ["r²SCAN single point (1 atom, 9×9×9 k-mesh): 1 s on 4 vCPUs (Intel Xeon).", "r²SCAN relaxation, 2 runs (1 atom): 5 s (27×27×27 k-mesh, 3 steps) and 7 s (19×19×19 k-mesh, 7 steps) on 4 vCPUs.", "r²SCAN DFPT electron–phonon coupling with its ground state, Boltzmann resistivity and Eliashberg equations (1 atom, 18×18×18 k-mesh, 6×6×6 q-mesh, 48×48×48 fine k- and q-mesh): 17 min on 16 vCPUs (AMD EPYC).", "Together these used 4.6 vCPU-hours."]}}